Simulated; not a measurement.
{"formula": "K2NaSbSe4", "space_group": "I-42m", "property": "electric field gradients and quadrupole couplings", "method": {"name": "r²SCAN+rVV10", "program": "dft", "known_error": "In our tests on 74 crystals, 83 quadrupole couplings of various elements lay typically 10% from the measured ones, and within 25% four times in five, though small ones can be far off."}, "notes": ["The gradients are for atoms at rest. Vzz is the tensor's principal value of largest size. A coupling is the size of eQVzz/h, for the isotope's tabulated quadrupole moment Q (Stone, IAEA, INDC(NDS)-0833, 2021).", "Spin–orbit coupling is left out, which can move the gradients at and beside Sb. In our tests it moved some heavy elements' by next to nothing, and Bi's in Bi₂Se₃ by over half.", "The remaining notes are on the crystal's structure and ground state.", "The gap in r²SCAN+rVV10 is typically 20 to 30% too narrow, by our tests."], "values": {"sites": {"K": {"Vzz_1e21_V_per_m2": -1.81, "asymmetry": 0.79, "isotope": "39K", "quadrupole_coupling_size_MHz": 2.64, "highest_NQR_line_MHz": 1.45}, "Na": {"Vzz_1e21_V_per_m2": -0.74, "asymmetry": 0.0, "isotope": "23Na", "quadrupole_coupling_size_MHz": 1.86, "highest_NQR_line_MHz": 0.931}, "Sb": {"Vzz_1e21_V_per_m2": -0.58, "asymmetry": 0.0, "Vzz_axis": "along c", "isotope": "121Sb", "quadrupole_coupling_size_MHz": 7.62, "highest_NQR_line_MHz": 2.29}, "Se": {"Vzz_1e21_V_per_m2": 46.9, "asymmetry": 0.0}}}, "structure": {"cell": {"a": 7.982, "c": 7.302}, "sites": [["K", "4c", 0, 0.5, 0], ["Na", "2a", 0, 0, 0], ["Sb", "2b", 0, 0, 0.5], ["Se", "8i", 0.1773, 0.1773, 0.2946]], "relaxed_in": "r²SCAN+rVV10", "starting_structure": "a guess, made by putting other elements into another crystal's structure, and relaxing or resizing it with learned potentials"}, "ground_state": {"method": "r²SCAN+rVV10", "program": "dft", "energy_above_hull_meV_per_atom": 0, "magnetic_order": "none"}, "notes_on_the_results": {"notes": ["By Löwdin's projections, Sb's p orbital along the axis of Vzz holds 0.88 electrons, and the two across it 0.88 each on average. These counts move charge from anions to cations, so they compare only between sites with like neighbours, and to about 0.03 electron. In our tests an imbalance of under 0.2 electron followed the gradient poorly."]}, "run_times": {"this_property": ["r²SCAN+rVV10 single point with electric field gradients (8 atoms, 192 k-points): 25 s on 4 vCPUs (Intel Xeon).", "r²SCAN+rVV10 single point (8 atoms, 192 k-points): 33 s on 4 vCPUs (Intel Xeon).", "Together these used 3.9 vCPU-minutes."]}}